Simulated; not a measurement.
{"formula": "Sr2Au4Ga3Sn", "space_group": "P-4m2", "property": "plasma frequency and Fermi velocity", "method": {"name": "r²SCAN", "program": "The DFT code and BoltzTraP2 26.3.1", "known_error": "In our tests on 28 metals, its plasma frequencies missed the measured ones by 13% in the median and were mostly too high, most of all in the magnets Fe and FeSn, at 1.7 and 2.6 times the measured."}, "notes": ["BoltzTraP2 interpolated the bands from 228 irreducible k-points. The sums over the Fermi surface are at 300 K, without spin–orbit coupling. The plasma frequency is Drude's, unscreened. All electrons are taken to have one mean free path λ, which isn't calculated. Correlations that make electrons heavier are left out."], "structure": {"cell": {"a": 4.547, "c": 10.776}, "sites": [["Sr", "2g", 0, 0.5, 0.2424], ["Au", "1a", 0, 0, 0], ["Au", "1b", 0.5, 0.5, 0], ["Au", "2g", 0, 0.5, 0.6443], ["Ga", "1c", 0.5, 0.5, 0.5], ["Ga", "2g", 0, 0.5, 0.8809], ["Sn", "1d", 0, 0, 0.5]], "relaxed_in": "r²SCAN", "starting_structure": "a calculated one from the Alexandria database"}, "values": {"plasma_frequency_eV": 4.9, "rms_fermi_velocity_1e5_m_per_s": 7.23, "resistivity_times_mean_free_path_1e-16_ohm_m2": 15.5, "lowest_plasma_frequency_eV": 2.97, "highest_plasma_frequency_eV": 5.63, "resistivity_times_mean_free_path_along_best_axis_1e-16_ohm_m2": 11.5, "resistivity_times_mean_free_path_along_worst_axis_1e-16_ohm_m2": 49.4}, "ground_state": {"method": "r²SCAN", "program": "dft", "energy_above_hull_meV_per_atom": 4, "magnetic_order": "none"}, "notes_on_the_results": {"notes": ["The plasma frequency is 5.63 eV in the ab plane and 2.97 along c, with a root mean square of 4.90. On their own k-mesh, these sums have 0.39 states per eV and atom at the Fermi level.", "The resistivity times λ is 11.5 × 10⁻¹⁶ Ω m² in the ab plane and 49.4 along c, with a harmonic mean of 15.5."]}, "run_times": {"this_property": ["r²SCAN single point with band energies (10 atoms, 196 k-points, bands at 40 k-points): 40 s on 4 vCPUs (AMD EPYC).", "r²SCAN single point with band energies, 4 runs (10 atoms, 196 k-points): from 15 s (bands at 105 k-points) to 45 s (bands at 320 k-points) on 16 vCPUs (AMD EPYC), summing to 2.1 min.", "BoltzTraP2, band interpolation and Boltzmann transport, 3 runs (10 atoms): from 11 s (6 bands, 40 irreducible k-points) to 12 s (7 bands, 228 irreducible k-points) on 4 vCPUs (Intel Xeon), summing to 35 s.", "Together these used 39 vCPU-minutes."]}}